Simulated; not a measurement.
{"formula": "EuAg5", "space_group": "P6/mmm", "property": "surface energy and work function", "of": {"face": "(1 0 -1 1)", "terminations": ["half a plane of Ag, with Ag at 0.56 Å and Ag at 1.12 Å beneath it as cut", "half a plane of Ag, with EuAg2 at 1.12 Å beneath it as cut"]}, "method": {"name": "r²SCAN on a slab", "program": "dft", "known_error": "In our r²SCAN tests on four faces of Fe and Ni, work functions were 0.25 to 1.0 eV too low, and Fe's mean surface energy matched measurement; other magnets' are untested."}, "notes": ["The slab was started in the crystal's magnetic order, and no other was tried at the face.", "The surface stress is rough: in our test on one face of a metal, it went from 0.8 to 1.9 N/m with the mesh and the thickness.", "The moments are sizes, for each element's outermost atoms, however deep those lie. Each is within a sphere whose radius is about 0.4 of its atom's shortest bond, so a change in that bond at the face changes the value by that alone.", "The cut leaves half of one plane on each side, and a face that ends in a whole plane can have very different values.", "The cut breaks 25.1 Ag–Ag (2.82 to 3.25 Å) and 22.4 Eu–Ag (3.25 to 3.65 Å) bonds per nm², for the two new faces together.", "The slab's two sides differ, so its energy and stress are their means, and any pair of numbers is in the order of the terminations.", "The slab is bare and stoichiometric. A learned potential (PET-OMat) chose its cut and starting positions, from which r²SCAN relaxed it, with its middle held. A reconstruction may have been missed, and no other thickness was tried.", "The remaining notes are on the crystal's structure and ground state.", "r²SCAN puts Eu's filled 4f levels too high, which narrows the gap of a compound of divalent Eu or closes it, and its volume can be 5% too small.", "r²SCAN can choose the wrong magnetic order in a metal."], "values": {"mean_surface_energy_J_per_m2": 0.91, "work_function_eV": [4.02, 3.46], "mean_tensile_surface_stress_averaged_over_directions_N_per_m": 0.6, "outer_atoms_move_out_from_slab_middle_A": [{"Ag": -0.15}, {"Ag": -0.17}], "moment_within_spheres_of_topmost_atoms_μB": [{"Eu": 6.9}, {"Eu": 6.94}], "their_moment_within_spheres_in_the_crystal_μB": [{"Eu": 6.9}, {"Eu": 6.9}]}, "structure": {"cell": {"a": 5.635, "c": 4.629}, "sites": [["Eu", "1a", 0, 0, 0], ["Ag", "2c", "1/3", "2/3", 0], ["Ag", "3g", 0.5, 0, 0.5]], "relaxed_in": "r²SCAN", "starting_structure": "a measured one from the Crystallography Open Database", "slab": {"atoms": 48, "thickness_A": 13.4, "surface_cell": {"a": 7.29, "b": 10.8, "gamma": 74.2}}}, "ground_state": {"method": "r²SCAN", "program": "dft", "energy_above_hull_meV_per_atom": 0, "magnetic_order": "ferromagnetic"}, "notes_on_the_results": {"notes": ["Another cut of this face gives 0.92 J/m², as the mean of its two sides.", "Another cut of this face gives 0.92 J/m²."]}, "run_times": {"this_property": ["The learned potential PET-OMat, first guess at the structure, which DFT may not use (6 atoms): 8 s on 4 vCPUs (AMD EPYC).", "The learned potential PET-OMat, screening and relaxations of candidate slabs, 3 runs (at most 96 atoms): from 34 s (1 face) to 3.0 min (12 faces) on 16 vCPUs (AMD EPYC), summing to 4.3 min.", "r²SCAN relaxation in a fixed cell, 6 runs (spin-polarised, cell with vacuum): from 27 s (18 atoms, 49 k-points, 3 steps) to 5.6 min (48 atoms, 20 k-points, 4 steps) on 16 vCPUs (AMD EPYC), summing to 16 min.", "r²SCAN single point, 9 runs (spin-polarised): from 27 s (6 atoms, 2,000 k-points) to 7.6 min (48 atoms, 40 k-points, cell with vacuum) on 16 vCPUs (AMD EPYC), summing to 23 min.", "r²SCAN single point, 2 runs (6 atoms, spin-polarised): 28 s (1,500 k-points) and 1.9 min (1,680 k-points) on 4 vCPUs (AMD EPYC).", "Together these used 12 vCPU-hours.", "These runs were for 6 cuts of its faces together."]}}